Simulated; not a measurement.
{"formula": "C12H2AgBr2N4", "space_group": "P-1", "property": "effective masses", "method": {"name": "r²SCAN+rVV10 without spin–orbit coupling or phonons, as the bare bands' conductivity masses, averaged over each edge's carriers at 300 K", "program": "The DFT code and BoltzTraP2 26.3.1"}, "notes": ["A carrier's mass is the harmonic mean over directions.", "The distance to the next band is the least at one k-point, among the states within 0.1 eV of the edge.", "Coordinates of k are in the reciprocal axes of the conventional cell.", "The remaining notes are on the crystal's structure and ground state.", "r²SCAN+rVV10 puts Cu's and Ag's filled d levels too high, so such a compound's gap is typically 0.6 to 1.1 eV too narrow, and can close."], "caution": "Some of these results are doubtful; see the notes after them.", "structure": {"cell": {"a": 7.185, "b": 7.713, "c": 11.509, "alpha": 84.25, "beta": 74.06, "gamma": 65.34}, "sites": [["Ag", "2i", 0.2249, 0.0094, 0.0152], ["C", "2i", 0.139, 0.6895, 0.7882], ["C", "2i", 0.1743, 0.5142, 0.7413], ["C", "2i", 0.18, 0.3743, 0.8301], ["C", "2i", 0.2118, 0.4925, 0.614], ["C", "2i", 0.2217, 0.6475, 0.5388], ["C", "2i", 0.2438, 0.3275, 0.5529], ["C", "2i", 0.2575, 0.6408, 0.4159], ["C", "2i", 0.275, 0.3224, 0.4301], ["C", "2i", 0.2804, 0.4785, 0.3552], ["C", "2i", 0.2941, 0.6041, 0.1426], ["C", "2i", 0.3071, 0.4598, 0.2285], ["C", "2i", 0.3496, 0.2833, 0.1798], ["N", "2i", 0.1062, 0.8354, 0.8283], ["N", "2i", 0.1806, 0.2723, 0.9114], ["N", "2i", 0.2812, 0.7154, 0.066], ["N", "2i", 0.3897, 0.1367, 0.1375], ["H", "2i", 0.2039, 0.7757, 0.5799], ["H", "2i", 0.295, 0.1935, 0.3889], ["Br", "2i", 0.2393, 0.1072, 0.6388], ["Br", "2i", 0.2859, 0.8535, 0.3298]], "relaxed_in": "r²SCAN+rVV10", "starting_structure": "a measured one from the Crystallography Open Database"}, "values": {"electron_mass_mₑ": 2.0, "electron_masses_by_direction_mₑ": {"at 7° from the normal to the ab plane": 1.1, "at 16° from the normal to the ac plane": 3.1, "at 17° from a": 3.7}, "electron_density_of_states_mass_mₑ": 3.0, "effective_density_of_conduction_states_at_300_K_per_cm3": 1.3e+20, "conduction_bottom_at": "near k = (0.53, 0.33, −0.19)", "distance_to_the_next_conduction_band_eV": 2.16, "hole_mass_mₑ": 2.1, "hole_masses_by_direction_mₑ": {"at 10° from the normal to the ab plane": 1.2, "at 11° from the normal to the ac plane": 2.2, "at 6° from a": 6.5}, "hole_density_of_states_mass_mₑ": 3.7, "effective_density_of_valence_states_at_300_K_per_cm3": 1.8e+20, "valence_top_at": "near k = (0.46, 0.15, 0.25)", "distance_to_the_next_valence_band_eV": 0.46}, "ground_state": {"method": "r²SCAN+rVV10", "program": "dft", "energy_above_hull_meV_per_atom": 478, "magnetic_order": "none"}, "notes_on_the_results": {"notes": ["The gap of these bands, 0.32 eV, is well under HSE06's with spin–orbit coupling, 0.55, so their edges may be other states than the real ones, or have other shapes."], "on_the_method": {"known_error": "These bands' gap is far from HSE06's, which our tests don't cover, and a light band's mass can then be off by a factor of two or more."}}, "run_times": {"this_property": ["r²SCAN+rVV10 single point with band energies, 6 runs (42 atoms, 48 k-points): from 16 s (bands at 2 k-points) to 69 s (bands at 320 k-points) on 16 vCPUs (AMD EPYC), summing to 5.2 min.", "BoltzTraP2, band interpolation and Boltzmann transport (42 atoms, 3 bands, 581 irreducible k-points): 6 s on 4 vCPUs (Intel Xeon).", "Together these used 83 vCPU-minutes."]}}